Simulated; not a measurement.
{"formula": "RbAgPbCl4", "space_group": "P2_1/m", "property": "relaxed structure and formation energy", "method": {"name": "r²SCAN+rVV10", "program": "dft"}, "notes": ["DFT took every step of the relaxation. No distortion of lower symmetry was looked for, except any that an order of spins or orbitals brings, so the crystal may be unstable against one.", "The values with spin–orbit coupling rest on a further run, with no atom moved. All the others leave it out. In our tests on four compounds of Pb, formation energies lay 0.12 eV per atom below measured enthalpies on average without the coupling, and 0.03 below with it.", "The hull is built from a list of measured and predicted phases of these elements, in the same method. Most of those were relaxed by a learned potential and then loosely by DFT, which in a few left the potential's cell as it was.", "In our tests the cohesive energies of 22 transition metals missed by 0.4 eV per atom on average, and a compound carries its elements' errors in proportion.", "Without spin–orbit coupling, which lowers free atoms of Tl, Pb, Bi and Po, the cohesive energy is too high.", "A label such as Cl1 counts that element's sites, in the structure's order.", "The formation energy is relative to bcc Rb, fcc Ag, fcc Pb and Cl₂ molecules.", "Our list of phases has no other structure of this formula, so none was compared.", "r²SCAN+rVV10 puts Cu's and Ag's filled d levels too high, so such a compound's gap is typically 1 to 2 eV too narrow, and can close.", "With spin–orbit coupling a gap in r²SCAN+rVV10 is usually too narrow, so it needn't be nearer the real one than the gap without."], "caution": "Some of these results are doubtful; see the notes after them.", "structure": {"cell": {"a": 6.601, "b": 6.821, "c": 9.383, "beta": 111.31}, "sites": [["Rb", "2e", 0.2308, 0.25, 0.0407], ["Ag", "2e", 0.7064, 0.25, 0.6748], ["Pb", "2e", 0.2135, 0.25, 0.5397], ["Cl", "2e", 0.541, 0.25, 0.3915], ["Cl", "2e", 0.6352, 0.25, 0.9104], ["Cl", "4f", 0.0289, 0.5066, 0.7081]], "relaxed_in": "r²SCAN+rVV10", "before_relaxation": {"source": "a calculated one from the Alexandria database", "space_group": "P2_1/m", "cell": {"a": 7.212, "b": 7.352, "c": 9.033, "beta": 108.08}, "sites": [["Rb", "2e", 0.2413, 0.25, 0.0524], ["Ag", "2e", 0.7637, 0.25, 0.6773], ["Pb", "2e", 0.21, 0.25, 0.5492], ["Cl", "2e", 0.5032, 0.25, 0.4042], ["Cl", "2e", 0.5264, 0.25, 0.8395], ["Cl", "4f", 0.0173, 0.5098, 0.7187]]}}, "values": {"formation_energy_eV_per_atom": -1.424, "energy_above_hull_meV_per_atom": 67, "cohesive_energy_eV_per_atom": 3.19, "band_gap_eV": 3.43, "gap_is_direct": false, "least_direct_gap_eV": 3.58, "density_g_per_cm3": 4.58, "volume_Å3_per_atom": 28.11, "magnetic_order": "none", "formation_energy_with_spin_orbit_eV_per_atom": -1.38, "band_gap_with_spin_orbit_eV": 2.89, "least_direct_gap_with_spin_orbit_eV": 3.05, "dimensions_of_bonding": 3, "is_polar": false, "nearest_neighbours_Å": {"Ag–Cl": 2.42, "Pb–Cl": 2.83, "Rb–Cl": 3.18}, "neighbours": {"Rb": "9 Cl at 3.18 to 3.77 Å", "Ag": "4 Cl (1 at 2.42, 1 at 2.48 and 2 at 2.69 Å) and 1 Pb at 3.03 Å [AgCl₄, with angles of 81, 98, 108 and 145°]", "Pb": "5 Cl (2 at 2.83, 2 at 2.91 and 1 at 2.97 Å) and 1 Ag at 3.03 Å", "Cl1": "1 Ag at 2.48 Å, 1 Pb at 2.97 Å and 1 Rb at 3.18 Å", "Cl2": "1 Ag at 2.42 Å and 4 Rb (1 at 3.32, 2 at 3.51 and 1 at 3.67 Å)", "Cl3": "1 Ag at 2.69 Å, 2 Pb at 2.83 and 2.91 Å and 2 Rb at 3.40 and 3.77 Å"}, "shortest_distances_of_other_pairs_Å": {"Rb–Ag": 3.89}, "lowest_mixture_of_other_formulas": [{"formula": "RbPb2Cl5", "space_group": "P2_1/c", "share_of_atoms": 0.457, "formation_energy_eV_per_atom": -1.698, "structure_is_by_analogy": true}, {"formula": "AgCl", "space_group": "Fm-3m", "share_of_atoms": 0.286, "formation_energy_eV_per_atom": -0.673, "structure_is_from": "the Materials Project"}, {"formula": "Rb3PbCl5", "space_group": "Pnma", "share_of_atoms": 0.257, "formation_energy_eV_per_atom": -2.031, "structure_is_from": "the Materials Project"}], "energy_above_that_mixture_meV_per_atom": 67, "lower_form_from_a_second_start": {"space_group": "P2_1/m", "cell": {"a": 6.729, "b": 6.779, "c": 10.436, "beta": 124.84}, "sites": [["Rb", "2e", 0.3526, 0.25, 0.0521], ["Ag", "2e", 0.7897, 0.25, 0.69], ["Pb", "2e", 0.2386, 0.25, 0.548], ["Cl", "2e", 0.5001, 0.25, 0.3971], ["Cl", "2e", 0.7214, 0.25, 0.8972], ["Cl", "4f", 0.1111, 0.5046, 0.7111]]}}, "notes_on_the_results": {"notes": ["The crystal's relaxation moved far from the starting structure.", "Through its 4 Cl, Ag shares an edge with 1 Pb, and corners with 3 Pb. Through its 5 Cl, Pb shares edges with 1 Ag and 2 Pb, and corners with 3 Ag. That count leaves out Rb.", "Started from a learned potential's guess instead, DFT relaxes the crystal into another form, with space group P2_1/m and 27.91 Å³ per atom, which is 13 meV per atom lower, and which the energy above the hull doesn't count.", "Neighbours in that form: Rb has 9 Cl at 3.14 to 3.65 Å and 1 Ag at 3.50 Å. Ag has 4 Cl (1 at 2.45, 1 at 2.52 and 2 at 2.68 Å) and 1 Pb at 3.11 Å [AgCl₄, with angles of 80, 97, 118 and 132°]. Pb has 6 Cl at 2.88 to 3.21 Å and 1 Ag at 3.11 Å [distorted PbCl₆ trigonal prism; 2 more Cl at 3.71 Å]. Cl1 has 1 Ag at 2.52 Å, 1 Pb at 2.96 Å and 1 Rb at 3.14 Å. Cl2 has 1 Ag at 2.45 Å, 1 Pb at 3.21 Å and 4 Rb (2 at 3.51, 1 at 3.58 and 1 at 3.65 Å). Cl3 has 1 Ag at 2.68 Å, 2 Pb at 2.88 and 2.89 Å and 2 Rb at 3.42 Å.", "The other values and the later notes are of the crystal, and not of that form.", "No moments survive from a start with parallel spins.", "The band gap is indirect, from the zone-boundary point k = (0, 0.5, 0.5) to a point near k = (0.45, 0, −0.15). The least direct gap lies at a point near k = (0.39, 0, −0.13). Here k is in the reciprocal axes of the conventional cell."], "on_the_method": {"known_error": "On compounds with a large volume per atom in our tests, it missed measured formation enthalpies by 0.06 eV per atom and volumes by 1.7% on average. Its competing phases and elements may have used any of our builds. Put on one zero, their energies agreed within 0.13 meV per atom in nine of ten, but about one magnetic run in fifty ended in another state."}}, "run_times": {"relaxation_and_ground_state": ["The learned potential PET-MAD, first guess at the structure, which DFT may not use (14 atoms): 22 s on 4 vCPUs (Intel Xeon).", "r²SCAN+rVV10 single point, 3 runs (14 atoms): from 14 s (3×3×3 k-mesh) to 28 s (24 k-points, spin-polarised) on 4 vCPUs (Intel Xeon), summing to 68 s.", "r²SCAN+rVV10 single point, 2 runs (14 atoms): 5 s (120 k-points) and 15 s (96 k-points) on 16 vCPUs.", "r²SCAN+rVV10 relaxation, 5 runs (14 atoms): from 4 s (30 k-points, 2 steps) to 26 s (24 k-points, 14 steps) on 16 vCPUs, summing to 63 s.", "r²SCAN+rVV10 single point with band energies, 3 runs (14 atoms, 24 k-points): from 7 s (bands at 33 k-points) to 19 s (bands at 85 k-points) on 16 vCPUs (Intel Xeon), summing to 37 s.", "r²SCAN+rVV10+SOC single point with band energies, 2 runs (14 atoms, 3×3×3 k-mesh): 27 s (with a search for the band edges over many further k-points) and 37 s (bands at 16 k-points) on 16 vCPUs (Intel Xeon).", "Together these used 55 vCPU-minutes."]}}